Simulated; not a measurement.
{"formula": "Ga2TeSe4", "space_group": "I4/m", "property": "point defect", "of": {"defect": "S on Se's site"}, "method": {"name": "r²SCAN+rVV10 supercell at one k-point, searched from several starting structures in PBEsol, corrected for its size, and set against HSE06's band edges", "program": "VASP 6.6.1, with our DFT code for the band edges and the permittivity, and pydefect 0.10.1 for the correction"}, "notes": ["Charges from +2 to −2 were calculated, in a supercell of 56 atoms whose images lie 12.4 Å apart. There, at one mean-value k-point, away from Γ, VASP relaxed 15 defect structures with PBEsol, and then, with r²SCAN+rVV10, the best at each charge that the defect held. A relaxation stops, often at its first step in the second functional, once it is predicted to gain under 4 meV more in the first or 8 meV in the second, and that gain is counted. One that runs out of steps may have up to 50 meV left. The size correction (after Kumagai and Oba) uses a static permittivity of 10 to 23 by axis.", "An electron that might trap itself beside it wasn't sought. Only the nearest neighbours are listed, so longer bonds may be left out.", "The remaining notes are on the crystal's structure and ground state.", "The gap in r²SCAN+rVV10 is typically 20 to 30% too narrow, by our tests."], "values": {"host_band_gap_eV": 2.2, "stable_charges": [0], "transition_levels": [], "formation_energy_with_fermi_level_at_valence_band_top_eV": {"0": 0.11}, "formation_energy_with_fermi_level_in_mid_gap_eV": 0.11, "growth_for_these_energies": {"favours_the_defect": "most", "chemical_potentials_from_elements_at_0_K_eV": {"S": -0.19, "Se": -0.01}, "in_equilibrium_with": ["solid Te₂Se from our own calculations", "solid TeSe₂ from the Materials Project", "solid Ga₂S₃ from the Materials Project"]}}, "structure": {"cell": {"a": 7.509, "c": 6.402}, "sites": [["Ga", "4d", 0, 0.5, 0.25], ["Te", "2a", 0, 0, 0], ["Se", "8h", 0.1769, 0.3329, 0]], "relaxed_in": "r²SCAN+rVV10", "starting_structure": "a calculated one, made by putting other elements into a structure from the Materials Project or the Crystallography Open Database and relaxing it with the learned potential PET-OMat"}, "ground_state": {"method": "r²SCAN+rVV10", "program": "our DFT code", "energy_above_hull_meV_per_atom": 0, "magnetic_order": "none"}, "notes_on_the_results": {"notes": ["Aligned by the mean electrostatic potential, HSE06's valence-band top lies 0.29 eV below r²SCAN+rVV10's, and its conduction-band bottom 0.19 eV above r²SCAN+rVV10's, whose gap is 1.72 eV with the supercell's settings. These values leave out spin–orbit coupling, which hardly changes the ground state's gap. Unless it is said below, a deep level stays put while those edges move, so its depth changes by that edge's shift.", "The defect is neutral at every Fermi level, with no level in the gap.", "At a charge of 0, it has 2 Ga at 2.31 Å and 1 Te at 2.73 Å, where Se had 2 Ga at 2.43 Å and 1 Te at 2.83 Å."], "on_the_method": {"known_error": "This sort of defect wasn't checked systematically, but donors' levels deeper than 0.1 eV were 0.4 eV from measured ones on average, and anion vacancies' 0.6 eV; formation energies were 0.5 eV off for Schottky and Frenkel pairs, nearly all in halides, and a like calculation of neutral oxygen vacancies was 0.8 eV off."}}, "run_times": {"this_property": ["Our DFT code, r²SCAN single point, 2 runs (7 atoms): 6 s (45 k-points) and 11 s (6×6×6 k-mesh) on 4 vCPUs (AMD EPYC).", "Our DFT code, r²SCAN single point with band energies, 3 runs (7 atoms, 45 k-points): from 6 s to 9 s (both of those: bands at 45 k-points) on 4 vCPUs (AMD EPYC), summing to 24 s.", "Our DFT code, HSE06 single point with band energies (7 atoms, 45 k-points, bands at 8 k-points): 3.1 min on 16 vCPUs (Intel Xeon).", "Our DFT code, r²SCAN single point with band energies (7 atoms, 108 k-points, bands at 4 k-points): 7 s on 4 vCPUs (Intel Xeon).", "Our DFT code, r²SCAN DFPT Γ-point phonons, permittivity and Born charges with their ground state (7 atoms, 96 k-points, further k-points of its own for the field's response): 39 s on 16 vCPUs (Intel Xeon).", "pydefect, finite-size charge corrections, 37 runs: 2 to 4 s each on 4 vCPUs (AMD EPYC), summing to 1.9 min.", "Its runs, timed or not, include those on the perfect crystal, and any on an element, but not those behind its hull of competing phases."]}}